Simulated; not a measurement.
{"formula": "BaNb2V2O11", "space_group": "R-3m", "property": "refractive index and optical absorption", "method": {"name": "r²SCAN by independent particles, moved to HSE06's gap, without excitons, local fields, phonons or spin–orbit coupling", "program": "dft", "known_error": "In our tests on 54 crystals with direct gaps over 1.2 eV, it missed the refractive index measured below the gap by 3% on average, while Abbe numbers were about a quarter too high, and absorption near the edge was often only half the measured."}, "notes": ["The onsets share the error of HSE06's gap. In our tests on 25 oxides of early transition metals to which it gave 2 to 4 eV, HSE06 missed the measured gap, mostly an edge of absorption, by 0.4 eV on average, and was usually too wide.", "The remaining notes are on the crystal's structure and ground state.", "In our tests on thirteen oxides of pentavalent V, the gap in r²SCAN was from 13% narrower than the measured one to 30% wider, and more often wider."], "values": {"refractive_index_at_long_wavelengths": 2.08, "electronic_permittivity": 4.31, "refractive_index_at_589_nm": 2.16, "refractive_index_at_589_nm_by_polarisation": {"across c": 2.16, "along c": 2.15}, "birefringence_at_long_wavelengths": 0.005, "birefringence_at_589_nm": 0.006, "abbe_number": 19, "onset_of_direct_absorption_at_1_per_μm_eV": 3.94, "onset_above_band_gap_eV": 0.36, "onset_of_direct_absorption_at_10_per_μm_eV": 4.34, "direct_absorption_at_589_nm_per_μm": 0, "efficiency_of_an_ideal_solar_cell_0.5_μm_thick_by_direct_absorption_percent": 0.2}, "structure": {"cell": {"a": 5.556, "c": 28.254}, "sites": [["Ba", "3a", 0, 0, 0], ["Nb", "6c", 0, 0, 0.1306], ["V", "6c", 0, 0, 0.3982], ["O", "6c", 0, 0, 0.3401], ["O", "9d", 0.5, 0, 0.5], ["O", "18h", 0.1616, 0.8384, 0.0831]], "relaxed_in": "r²SCAN", "starting_structure": "a calculated one from the Materials Project"}, "ground_state": {"method": "r²SCAN", "program": "dft", "energy_above_hull_meV_per_atom": 0, "magnetic_order": "none"}, "notes_on_the_results": {"notes": ["Every transition is moved up by 0.96 eV, which makes the least direct gap 3.58 eV, as in HSE06. That is also its band gap.", "The transition across r²SCAN's least direct gap, at Γ, is weak: its Kane energy 2|p|²/m is 0.05 eV, as a mean over polarisations (0.07 across c and 0.00 along c). That is summed over the 2 transitions within about 0.03 eV of the lowest. The first transition at that point whose mean Kane energy is 1 eV or more lies 0.68 eV higher.", "Direct absorption that is under 1 per μm, but can still matter in a thick piece, begins at the least direct gap of 3.58 eV.", "Some polarisation reaches 1 per μm at 3.81 eV, and at 3.95 eV all of them do, a spread of 0.14 eV. By axis, it is first reached at 3.95 eV across c and 3.81 eV along c.", "Up to 11 eV, the mean ε₂, smoothed, has peaks of 8.4 at 5.6 eV and 4.7 at 9.0 eV."]}, "run_times": {"this_property": ["HSE06 single point (16 atoms, 32 k-points): 14 s on 16 vCPUs (AMD EPYC).", "r²SCAN single point with independent-particle optics, 2 runs (16 atoms, 64 k-points): 20 s (1 k-point for the optics, 52 empty bands) and 3.8 min (78 empty bands) on 4 vCPUs (Intel Xeon).", "Together these used 20 vCPU-minutes."]}}